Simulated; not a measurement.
{"material": "amorphous SiO₂/largely crystalline HfO₂ with an oxide layer of 75% Li and 25% Dy", "family": "dipole layers between amorphous silica and largely crystalline hafnia", "design": {"dopant": "Li", "codopant": "Dy", "share": 25}, "added_cations_1e14_per_cm2": {"Dy": 1.81, "Li": 5.44}, "method": "Learned potentials made this structure. NEP89 quenched the two films, and PET-MAD relaxed them, and then, with every mass set to 25 u, melted the middle of the stack at 5000 K, held it at 3200 K for 4.5 ps, cooled it to 1400 K in 9 ps and then to 100 K, and relaxed it. r²SCAN in our DFT code at 500 eV (PAW, Γ point, dipole correction) then relaxed it for up to 12 steps, towards 0.12 eV/Å. Atoms tagged 0 stayed where the potentials put them, and those tagged 2 moved as one body. The undoped stacks' and crystalline oxides' values were calculated beforehand in our DFT code, with the same PAW files. A threshold shift is the vacuum step of a blank, which is the same stack with a layer of HfO₂, less this stack's. The learned potential is poor for open 4f shells, so it melted Y in place of Dy, and only the DFT relaxation tells the two apart. There Dy is trivalent, with its 4f electrons held in the core, so their levels are left out of the gap.", "check_against_measurements": "This method missed its check: for six elements, differences between mean shifts were 0.32 V off, where 0.25 was allowed and predicting no change gives 0.44. That supports a large change's direction, and not its size. The other quantities are unchecked. Measured with Dy alone, in other stacks: about −0.25 V from a 1 nm cap, of which an unknown share reached the interface (Van Elshocht et al., Journal of Vacuum Science and Technology B 27, 209, 2009). No measured shift was compared for Li.", "limits": "There is no silicon channel, gate metal or fixed charge, and the layer was put at the interface by hand. The potentials have no explicit long-range electrostatics. PET-MAD's energies favour large dipoles more than r²SCAN's do, so it probably exaggerates differences between layers. The slab's free faces can set its gap. The melt's height is fixed by an assumed volume for each oxide, which the added thickness mostly repeats.", "note": "This is one small glass. Its step scatters from glass to glass by 0.6 to 1.2 V, depending on the layer, so only the mean of many is a prediction. A state's shares are as our DFT code divides it among the atoms, and another division would give other shares.", "caution": "Some of these results are doubtful; see the notes after them.", "zero_of_the_shifts": "The blank only adds HfO₂ to HfO₂, which should shift nothing, yet its vacuum step lies 0.26 ± 0.05 V from that of the stack with no layer, for an unknown cause. So the zero of these shifts is unsure by about that much, and those from the blank were mostly more negative than the measured ones.", "threshold_shift_of_all_cells_V": {"mean": -0.707, "standard_error": 0.075, "cells": 128, "mean_from_the_stack_with_no_layer": -0.443}, "r2SCAN": {"vacuum_step_hafnia_less_silica_eV": -1.39, "slab_gap_eV": 4.141, "highest_filled_state_shares": {"Si": 0.03, "O": 0.94, "Hf": 0.01, "Dy": 0.0, "Li": 0.02}, "lowest_empty_state_shares": {"Si": 0.01, "O": 0.38, "Hf": 0.61, "Dy": 0.0, "Li": 0.01}, "threshold_shift_V": -0.522, "largest_force_left_eV_per_angstrom": 0.102, "dopants": {"Dy": {"effective_coordination_number": 4.95, "oxygen_bond_angstrom": 2.221, "share_of_its_oxygens_on_Si": 1.0, "share_of_its_oxygens_on_Hf": 0.2}, "Li": {"effective_coordination_number": 3.27, "oxygen_bond_angstrom": 1.955, "share_of_its_oxygens_on_Si": 0.7, "share_of_its_oxygens_on_Hf": 0.6}}, "Si_O_Si_bridges": 37, "oxygens_on_one_Si": 22, "O_O_bonds": 0}, "structure_from_the_learned_potentials": {"cell_angstrom": [10.5, 10.5, 28.0], "elements": "Si Si O O O O Si Si O Si Si Si O O Si O O O O O Si Si Si O Si Si O O Si Si O Si O O O O O Si Si O O O O O O O O O O O Si O Si O O O Si O O O Si O O O O O O O O Si Si O O O O O O O O Hf Hf O Hf Hf O O Hf O O Hf Hf O O O Hf O O O O O O O Hf O O Hf Hf Hf Hf O O Hf Hf O O O Hf Hf O O O O O O Hf O O Hf Hf O O O O Hf O O Hf O O O Hf O Hf O Dy Li O Li O Li Li O O O Li Li O Dy", "tags": "01010001011101111101010101100000111011110001101110110101101000011001101012222211222222211221121212121111111222211221222111212212121221111122111111111111111111", "positions_angstrom": [[0.085, 1.847, 6.355], [1.062, 8.164, 9.398], [5.733, 1.923, 9.017], [1.928, 1.664, 11.25], [9.48, 2.924, 5.724], [9.494, 8.159, 6.295], [8.336, 3.964, 6.35], [8.786, 0.33, 14.035], [6.788, 7.422, 6.065], [3.195, 2.588, 11.462], [2.775, 9.896, 15.066], [1.802, 6.734, 15.231], [6.843, 3.628, 5.776], [3.677, 6.896, 11.962], [4.438, 8.141, 11.394], [2.724, 3.899, 12.376], [8.598, 5.447, 10.196], [8.589, 4.089, 12.323], [8.656, 5.58, 6.246], [4.343, 10.144, 14.672], [0.212, 9.227, 6.646], [9.65, 4.599, 11.112], [4.4, 2.756, 8.622], [8.14, 7.002, 13.483], [8.275, 7.118, 6.727], [8.816, 6.966, 9.734], [1.253, 8.859, 10.794], [4.267, 8.167, 5.284], [3.259, 9.254, 6.034], [3.869, 7.798, 8.402], [1.657, 8.867, 5.922], [5.261, 3.991, 6.037], [6.537, 5.803, 11.786], [5.964, 8.293, 12.239], [2.454, 8.246, 15.037], [4.216, 2.88, 5.412], [3.903, 9.612, 11.853], [6.956, 4.27, 12.136], [7.235, 7.24, 12.179], [3.701, 3.207, 10.016], [1.594, 2.156, 5.806], [10.28, 0.24, 6.159], [2.362, 7.375, 8.83], [4.722, 8.043, 9.774], [9.477, 0.096, 12.59], [8.092, 7.309, 8.347], [8.309, 1.668, 9.572], [4.383, 1.824, 12.304], [6.582, 3.206, 11.019], [3.715, 9.208, 7.604], [6.266, 4.415, 15.169], [8.155, 7.883, 10.933], [5.203, 6.975, 5.963], [5.143, 5.591, 15.308], [8.313, 3.641, 7.931], [6.364, 3.984, 13.601], [6.797, 1.797, 10.212], [0.012, 2.103, 7.956], [10.4, 7.041, 9.54], [4.516, 6.73, 7.402], [3.172, 1.799, 6.083], [5.078, 5.465, 5.337], [3.427, 1.845, 7.694], [0.19, 5.369, 12.036], [10.102, 3.461, 10.068], [3.462, 0.288, 5.526], [4.916, 3.97, 7.649], [2.816, 0.145, 16.627], [6.606, 0.518, 11.17], [9.313, 2.744, 8.825], [2.335, 4.051, 13.96], [0.502, 9.185, 8.264], [0.652, 9.199, 18.156], [4.357, 4.309, 20.904], [1.881, 2.554, 22.661], [4.69, 6.059, 22.715], [9.94, 2.551, 22.716], [1.881, 6.056, 22.662], [1.683, 0.189, 14.243], [4.463, 6.248, 17.137], [3.247, 9.556, 21.188], [7.13, 9.557, 22.66], [5.835, 7.805, 22.29], [0.583, 4.301, 22.291], [4.357, 0.807, 20.904], [1.829, 7.806, 20.703], [0.582, 7.802, 22.29], [2.436, 5.719, 14.063], [7.813, 0.533, 16.922], [0.586, 0.802, 22.291], [8.498, 9.554, 21.188], [9.167, 1.778, 14.756], [8.458, 6.086, 19.061], [9.61, 0.803, 20.903], [1.78, 0.715, 18.457], [7.08, 7.802, 20.703], [0.033, 1.034, 17.45], [1.881, 9.554, 22.661], [9.79, 3.916, 17.046], [7.131, 6.057, 22.663], [6.208, 5.705, 18.121], [3.108, 9.778, 19.094], [8.066, 4.537, 17.89], [4.067, 4.174, 17.64], [1.892, 2.791, 16.952], [1.685, 7.553, 18.635], [0.077, 2.5, 16.016], [3.246, 6.058, 21.189], [5.832, 0.805, 22.291], [4.689, 9.555, 22.715], [7.127, 2.554, 22.66], [4.51, 9.53, 17.559], [5.331, 0.186, 12.822], [9.94, 6.052, 22.713], [1.83, 4.305, 20.705], [5.691, 7.928, 16.982], [8.496, 2.552, 21.189], [8.497, 6.053, 21.188], [4.687, 2.558, 22.716], [8.374, 9.64, 19.046], [2.778, 2.435, 19.124], [7.134, 0.352, 13.912], [9.607, 4.301, 20.904], [7.743, 2.744, 18.818], [3.247, 2.557, 21.188], [7.079, 0.804, 20.704], [0.727, 5.865, 18.661], [5.832, 4.306, 22.292], [9.365, 9.74, 17.171], [7.077, 4.306, 20.705], [8.477, 7.947, 17.011], [1.83, 0.807, 20.704], [9.608, 7.804, 20.901], [7.163, 7.728, 18.46], [5.91, 9.477, 18.933], [3.294, 7.938, 17.469], [6.916, 0.805, 18.609], [3.284, 6.005, 19.09], [4.358, 7.807, 20.902], [9.94, 9.552, 22.715], [2.075, 4.401, 18.436], [0.8, 3.71, 14.433], [3.989, 2.519, 16.586], [5.11, 1.093, 17.632], [1.169, 10.462, 12.156], [8.785, 7.916, 15.075], [0.207, 6.788, 15.095], [4.297, 6.181, 13.538], [2.323, 5.921, 16.565], [7.12, 1.556, 15.503], [2.107, 5.892, 11.843], [7.736, 4.87, 15.751], [3.405, 3.209, 14.804], [5.912, 3.041, 15.967], [5.466, 4.434, 19.326], [8.255, 10.023, 11.255], [9.333, 9.707, 15.106], [9.558, 5.294, 14.089]]}, "structure_after_r2SCAN": {"cell_angstrom": [10.5, 10.5, 28.0], "elements": "Si Si O O O O Si Si O Si Si Si O O Si O O O O O Si Si Si O Si Si O O Si Si O Si O O O O O Si Si O O O O O O O O O O O Si O Si O O O Si O O O Si O O O O O O O O Si Si O O O O O O O O Hf Hf O Hf Hf O O Hf O O Hf Hf O O O Hf O O O O O O O Hf O O Hf Hf Hf Hf O O Hf Hf O O O Hf Hf O O O O O O Hf O O Hf Hf O O O O Hf O O Hf O O O Hf O Hf O Dy Li O Li O Li Li O O O Li Li O Dy", "tags": "01010001011101111101010101100000111011110001101110110101101000011001101012222211222222211221121212121111111222211221222111212212121221111122111111111111111111", "positions_angstrom": [[0.085, 1.847, 6.355], [1.059, 8.154, 9.387], [5.733, 1.923, 9.017], [1.956, 1.703, 11.15], [9.48, 2.924, 5.724], [9.494, 8.159, 6.295], [8.336, 3.964, 6.35], [8.816, 0.459, 13.863], [6.788, 7.422, 6.065], [3.217, 2.621, 11.411], [2.799, 10.021, 14.929], [1.8, 6.867, 15.04], [6.843, 3.628, 5.776], [3.671, 6.938, 11.876], [4.46, 8.18, 11.352], [2.772, 3.952, 12.289], [8.594, 5.452, 10.188], [8.583, 4.128, 12.32], [8.656, 5.58, 6.246], [4.42, 10.143, 14.686], [0.212, 9.227, 6.646], [9.655, 4.618, 11.111], [4.4, 2.756, 8.622], [8.176, 7.035, 13.417], [8.275, 7.118, 6.727], [8.829, 6.964, 9.719], [1.253, 8.837, 10.788], [4.267, 8.167, 5.284], [3.259, 9.254, 6.034], [3.869, 7.798, 8.402], [1.657, 8.867, 5.922], [5.261, 3.991, 6.037], [6.535, 5.846, 11.751], [5.98, 8.329, 12.195], [2.369, 8.406, 14.82], [4.216, 2.88, 5.412], [3.922, 9.645, 11.821], [6.964, 4.306, 12.062], [7.255, 7.279, 12.139], [3.729, 3.265, 9.991], [1.594, 2.156, 5.806], [10.28, 0.24, 6.159], [2.362, 7.375, 8.83], [4.756, 8.082, 9.738], [9.474, 0.22, 12.404], [8.092, 7.309, 8.347], [8.325, 1.635, 9.541], [4.401, 1.848, 12.251], [6.638, 3.243, 10.934], [3.715, 9.208, 7.604], [6.214, 4.492, 15.008], [8.174, 7.911, 10.891], [5.203, 6.975, 5.963], [5.111, 5.685, 15.088], [8.313, 3.641, 7.931], [6.283, 3.958, 13.475], [6.817, 1.81, 10.178], [0.012, 2.103, 7.956], [10.41, 7.021, 9.51], [4.516, 6.73, 7.402], [3.172, 1.799, 6.083], [5.078, 5.465, 5.337], [3.427, 1.845, 7.694], [0.185, 5.41, 12.014], [10.082, 3.46, 10.077], [3.462, 0.288, 5.526], [4.916, 3.97, 7.649], [2.826, 0.314, 16.464], [6.617, 0.525, 11.126], [9.313, 2.744, 8.825], [2.368, 4.122, 13.856], [0.502, 9.185, 8.264], [0.744, 9.323, 17.958], [4.47, 4.414, 20.643], [1.993, 2.659, 22.401], [4.802, 6.164, 22.455], [10.052, 2.657, 22.456], [1.993, 6.162, 22.402], [1.798, 0.395, 14.079], [4.532, 6.405, 16.903], [3.359, 9.661, 20.928], [7.242, 9.663, 22.4], [5.947, 7.91, 22.03], [0.696, 4.406, 22.03], [4.47, 0.912, 20.644], [1.942, 7.912, 20.442], [0.695, 7.908, 22.029], [2.444, 5.794, 13.939], [7.91, 0.652, 16.694], [0.698, 0.907, 22.031], [8.61, 9.66, 20.928], [9.186, 1.919, 14.551], [8.543, 6.185, 18.797], [9.722, 0.908, 20.643], [1.836, 0.723, 18.3], [7.192, 7.908, 20.442], [0.12, 1.162, 17.266], [1.993, 9.659, 22.401], [9.736, 4.11, 16.631], [7.244, 6.163, 22.402], [6.264, 5.832, 17.895], [3.222, 9.84, 18.851], [8.067, 4.646, 17.659], [4.11, 4.364, 17.477], [1.861, 3.112, 16.764], [1.809, 7.661, 18.361], [0.108, 2.603, 15.826], [3.359, 6.163, 20.928], [5.945, 0.91, 22.03], [4.801, 9.66, 22.455], [7.24, 2.659, 22.4], [4.646, 9.665, 17.216], [5.363, 0.216, 12.753], [10.053, 6.158, 22.453], [1.942, 4.41, 20.445], [5.816, 8.029, 16.703], [8.609, 2.657, 20.929], [8.61, 6.158, 20.928], [4.799, 2.664, 22.456], [8.47, 9.752, 18.806], [2.963, 2.471, 18.798], [7.163, 0.43, 13.823], [9.72, 4.406, 20.644], [7.878, 2.834, 18.591], [3.359, 2.663, 20.928], [7.192, 0.91, 20.444], [0.794, 5.999, 18.488], [5.944, 4.412, 22.031], [9.458, 9.863, 16.954], [7.19, 4.412, 20.445], [8.596, 8.067, 16.772], [1.942, 0.913, 20.443], [9.72, 7.909, 20.641], [7.263, 7.842, 18.192], [6.005, 9.573, 18.638], [3.403, 8.112, 17.153], [6.996, 0.911, 18.364], [3.366, 6.202, 18.85], [4.471, 7.912, 20.641], [10.052, 9.658, 22.455], [2.125, 4.554, 18.233], [0.831, 3.753, 14.251], [3.969, 2.644, 16.537], [5.204, 1.204, 17.413], [1.163, 10.52, 12.05], [8.995, 8.032, 14.842], [0.209, 6.894, 14.907], [4.342, 6.1, 13.325], [2.322, 6.144, 16.424], [7.153, 1.72, 15.323], [2.061, 5.996, 11.786], [7.667, 5.001, 15.546], [3.443, 3.304, 14.719], [5.907, 3.174, 15.902], [5.48, 4.554, 19.046], [8.301, 10.092, 11.06], [9.46, 9.85, 14.896], [9.53, 5.295, 14.113]]}, "notes_on_the_results": {"known_limit": "Where our DFT code holds a lanthanide's 4f shell in the core, it uses pslibrary's PAW files with an added f projector. That projector was set by agreement with VASP, so a repeat in VASP isn't wholly independent. "}, "run_times": ["melt and quench of 2 cells with the learned potential PET-MAD, 64 runs (158 atoms): 2,567 to 4,824 s each on 4 vCPUs (AMD EPYC, Intel Xeon).", "r²SCAN relaxation in our DFT code, 128 runs (158 atoms): 110 to 700 s each on 16 vCPUs (AMD EPYC, Intel Xeon).", "HSE06 single point in our DFT code, 4 runs (158 atoms): 462 to 659 s each on 16 vCPUs (AMD EPYC)."]}